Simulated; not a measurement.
{"formula": "BN", "space_group": "P6_3/mmc", "property": "self-trapping of a carrier as a small polaron", "of": {"carrier": "hole"}, "method": {"name": "r²SCAN+rVV10 supercell at one k-point, searched from several distortions in PBEsol, with the carrier's self-interaction avoided by taking its energy from an orbital of the distorted, neutral cell and its forces from a run with a twentieth of it", "program": "VASP 6.6.1, with our DFT code for the permittivities", "known_error": "In 34 cases in oxides and halides, of which only three were free holes, it agreed with measurement on whether a carrier traps itself."}, "notes": ["A starting distortion around a single atom was calculated for N, and for no other element.", "The remaining notes are on the crystal's structure and ground state.", "A crystal with this formula and space group has been made, but this one began from another, predicted structure, and needn't have the same arrangement of atoms.", "The gap in r²SCAN+rVV10 is typically 20 to 30% too narrow, by our tests."], "caution": "Some of these results are doubtful; see the notes after them.", "values": {"trapping_energy_eV": 0.0}, "structure": {"cell": {"a": 2.5, "c": 6.587}, "sites": [["B", "2b", 0, 0, 0.25], ["N", "2c", "1/3", "2/3", 0.25]], "relaxed_in": "r²SCAN+rVV10", "starting_structure": "a calculated one from the Alexandria database"}, "ground_state": {"method": "r²SCAN+rVV10", "program": "our DFT code", "energy_above_hull_meV_per_atom": 0, "magnetic_order": "none"}, "notes_on_the_results": {"notes": ["The perfect crystal gains by a distortion that a defect or a carrier set off in another calculation, so it is probably unstable at 0 K, and these numbers are for the undistorted form.", "The supercell has 96 atoms, and its images lie 10.0 Å apart. In that cell, at one mean-value k-point, away from Γ, VASP relaxed one starting distortion with PBEsol, in which it never bound the hole, and then that one with r²SCAN+rVV10. In r²SCAN+rVV10, at that k-point, the undistorted cell's highest filled orbital is 100% on N, counting only what lies within spheres about the atoms.", "No self-trapped hole was found. From the likeliest starting structure it spread too far to count as localised in both functionals, even when the forces that it exerts on the atoms were artificially increased. So the trapping energy is given as 0. A large polaron, wider than the cell, isn't ruled out."]}, "run_times": {"this_property": ["Our DFT code, r²SCAN single point, 2 runs (4 atoms): 3 s (324 k-points) and 4 s (1,350 k-points) on 4 vCPUs (AMD EPYC).", "Our DFT code, r²SCAN single point with band energies, 4 runs (4 atoms, 324 k-points): from 3 s (bands at 15 k-points) to 5 s (bands at 158 k-points) on 4 vCPUs (AMD EPYC), summing to 15 s.", "Our DFT code, r²SCAN DFPT Γ-point phonons, permittivity and Born charges with their ground state (4 atoms, 324 k-points, further k-points of its own for the field's response): 11 s on 4 vCPUs (AMD EPYC).", "pydefect, finite-size charge corrections, 2 runs: 4 to 5 s each on 4 vCPUs (AMD EPYC)."]}}